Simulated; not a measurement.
{"material": "amorphous SiO₂/largely crystalline HfO₂ with an oxide layer of 75% Po and 25% Ra", "family": "dipole layers between amorphous silica and largely crystalline hafnia", "design": {"dopant": "Ra", "codopant": "Po", "share": 75}, "added_cations_1e14_per_cm2": {"Po": 5.44, "Ra": 1.81}, "method": "Learned potentials made this structure. NEP89 quenched the two films, and PET-MAD relaxed them, and then, with every mass set to 25 u, melted the middle of the stack at 5000 K, held it at 3200 K for 4.5 ps, cooled it to 1400 K in 9 ps and then to 100 K, and relaxed it. r²SCAN at 500 eV (PAW, Γ point, dipole correction) then relaxed it for up to 12 steps, towards 0.12 eV/Å. Atoms tagged 0 stayed where the potentials put them, and those tagged 2 moved as one body. The undoped stacks' and crystalline oxides' values were calculated beforehand in the DFT code, with the same PAW files. A threshold shift is the vacuum step of a blank, which is the same stack with a layer of HfO₂, less this stack's.", "check_against_measurements": "This method missed its check: for six elements, differences between mean shifts were 0.32 V off, where 0.25 was allowed and predicting no change gives 0.44. That supports a large change's direction, and not its size. The other quantities are unchecked. No measured shift was compared for Po. No measured shift was compared for Ra.", "limits": "There is no silicon channel, gate metal or fixed charge, and the layer was put at the interface by hand. The potentials have no explicit long-range electrostatics. PET-MAD's energies favour large dipoles more than r²SCAN's do, so it probably exaggerates differences between layers. The slab's free faces can set its gap. The melt's height is fixed by an assumed volume for each oxide, which the added thickness mostly repeats.", "note": "This is one small glass. Its step scatters from glass to glass by 0.6 to 1.2 V, depending on the layer, so only the mean of many is a prediction. A state's shares are as the DFT code divides it among the atoms, and another division would give other shares.", "zero_of_the_shifts": "The blank only adds HfO₂ to HfO₂, which should shift nothing, yet its vacuum step lies 0.26 ± 0.05 V from that of the stack with no layer, for an unknown cause. So the zero of these shifts is unsure by about that much, and those from the blank were mostly more negative than the measured ones.", "threshold_shift_of_all_cells_V": {"mean": -1.266, "standard_error": 0.074, "cells": 126, "mean_from_the_stack_with_no_layer": -0.997}, "r2SCAN": {"vacuum_step_hafnia_less_silica_eV": -0.16, "slab_gap_eV": 2.697, "highest_filled_state_shares": {"O": 0.95, "Si": 0.0, "Hf": 0.05, "Ra": 0.0, "Po": 0.0}, "lowest_empty_state_shares": {"O": 0.48, "Si": 0.03, "Hf": 0.0, "Ra": 0.0, "Po": 0.49}, "threshold_shift_V": -0.856, "largest_force_left_eV_per_angstrom": 1.172, "dopants": {"Po": {"effective_coordination_number": 3.34, "oxygen_bond_angstrom": 2.065, "share_of_its_oxygens_on_Si": 0.26, "share_of_its_oxygens_on_Hf": 0.63}, "Ra": {"effective_coordination_number": 6.82, "oxygen_bond_angstrom": 2.858, "share_of_its_oxygens_on_Si": 0.07, "share_of_its_oxygens_on_Hf": 1.0}}, "Si_O_Si_bridges": 43, "oxygens_on_one_Si": 10, "O_O_bonds": 0}, "structure_from_the_learned_potentials": {"cell_angstrom": [10.5, 10.5, 30.0], "elements": "O Si O O O Si Si Si Si O O Si O O O O Si O O O O O O Si O Si O O O O O Si O O O O Si O O Si O O Si O Si Si O O O Si Si Si Si O Si Si O Si O O O Si Si O O O O O O O O O O Hf O O O Hf Hf Hf O O O Hf O O O O Hf Hf Hf Hf O Hf Hf O O O O O Hf Hf O O O Hf Hf Hf O O O O O O O Hf O O O O O O O Hf O O Hf Hf Hf O O Hf O O O O Hf O O O O O O Hf O O O O Ra O O O Po O Po Po Po O O O O Po O Ra Po O", "tags": "1001110111111100000110001101011101111010101110000101000111010000011100012222111221212111111121221122212122212222111211122112121221112211221122121111111111111111111111", "positions_angstrom": [[2.243, 8.791, 12.729], [4.524, 10.298, 6.043], [1.972, 4.996, 6.589], [3.156, 0.057, 9.87], [1.284, 2.17, 10.087], [4.841, 2.35, 11.708], [3.104, 3.962, 7.16], [9.935, 6.859, 12.385], [5.77, 7.295, 10.285], [1.018, 8.505, 10.381], [3.929, 5.738, 17.671], [0.961, 9.143, 11.876], [3.36, 1.637, 11.783], [8.501, 1.543, 12.088], [4.598, 0.019, 7.681], [3.506, 0.895, 5.38], [0.924, 6.164, 7.055], [7.426, 4.479, 6.436], [9.435, 8.549, 8.753], [9.426, 2.941, 18.254], [4.695, 8.968, 13.3], [1.912, 10.171, 6.985], [0.801, 6.593, 8.624], [9.848, 1.529, 6.388], [10.126, 8.492, 12.578], [6.824, 8.629, 15.949], [3.828, 8.836, 5.819], [6.28, 7.459, 11.842], [4.62, 3.964, 6.492], [3.842, 3.322, 16.07], [2.489, 5.097, 11.148], [10.46, 7.567, 9.599], [3.237, 8.404, 8.338], [6.028, 1.416, 11.045], [7.278, 10.178, 15.995], [2.398, 4.232, 13.711], [2.196, 1.048, 10.771], [7.57, 10.186, 7.637], [0.866, 6.206, 12.875], [2.565, 8.672, 6.863], [6.919, 8.172, 14.342], [9.697, 3.078, 6.794], [7.443, 0.605, 11.281], [6.993, 6.488, 9.564], [3.33, 8.144, 13.707], [2.15, 1.126, 6.263], [9.974, 0.565, 7.701], [9.91, 5.659, 6.671], [6.497, 2.114, 7.024], [3.752, 4.873, 10.149], [7.138, 0.727, 6.453], [6.229, 8.648, 12.951], [8.919, 4.444, 7.142], [8.658, 4.427, 8.761], [4.135, 9.626, 8.966], [7.292, 4.86, 9.6], [5.347, 8.806, 9.751], [2.35, 5.499, 12.708], [6.092, 4.233, 8.639], [1.068, 0.243, 11.677], [2.488, 2.455, 7.159], [8.942, 10.105, 8.519], [6.124, 3.7, 7.095], [1.508, 7.546, 6.381], [8.492, 1.073, 5.608], [7.619, 4.243, 11.05], [8.35, 0.172, 9.971], [9.716, 6.671, 10.766], [3.309, 4.565, 8.625], [6.03, 0.002, 5.507], [0.724, 1.404, 5.531], [4.66, 3.701, 10.839], [3.678, 2.792, 22.802], [5.428, 3.909, 23.083], [0.182, 5.319, 22.601], [5.422, 5.28, 24.552], [7.099, 4.903, 18.27], [7.159, 8.379, 20.369], [7.191, 5.154, 20.325], [7.181, 1.326, 24.193], [7.179, 0.069, 22.611], [9.159, 1.746, 15.993], [1.927, 0.03, 24.565], [4.98, 1.998, 17.324], [7.176, 8.043, 22.794], [5.284, 8.961, 21.003], [3.082, 8.754, 18.57], [7.655, 7.625, 16.907], [5.78, 6.391, 17.445], [3.727, 10.046, 20.062], [0.165, 3.54, 19.831], [3.398, 9.61, 16.758], [3.667, 5.32, 22.601], [3.69, 2.705, 20.487], [8.932, 3.908, 23.086], [8.925, 5.283, 24.553], [1.432, 2.684, 18.359], [5.447, 4.035, 20.936], [8.934, 0.03, 24.563], [5.429, 0.031, 24.566], [5.426, 9.161, 23.093], [8.05, 3.606, 17.033], [3.675, 0.068, 22.609], [7.113, 9.999, 19.211], [0.181, 2.793, 22.804], [3.672, 6.571, 24.187], [1.929, 3.91, 23.09], [0.267, 10.368, 20.458], [0.18, 0.07, 22.605], [0.175, 8.044, 22.797], [5.432, 2.473, 24.612], [1.921, 7.723, 24.616], [2.014, 3.782, 20.952], [8.342, 6.783, 20.148], [6.728, 2.244, 18.448], [3.68, 1.324, 24.193], [8.819, 4.062, 20.797], [6.552, 2.449, 16.021], [4.334, 0.777, 15.684], [1.931, 2.473, 24.62], [5.426, 7.72, 24.615], [10.223, 1.712, 20.456], [6.464, 5.363, 15.677], [7.174, 6.573, 24.182], [1.126, 5.226, 18.825], [7.171, 5.319, 22.597], [2.39, 4.348, 17.403], [8.927, 9.161, 23.089], [0.181, 1.322, 24.193], [8.825, 6.205, 13.362], [8.178, 3.564, 14.379], [0.34, 1.381, 17.295], [7.183, 2.794, 22.799], [8.922, 7.723, 24.614], [5.906, 6.873, 19.462], [9.363, 4.966, 16.387], [1.924, 9.161, 23.09], [3.674, 8.044, 22.803], [2.512, 1.098, 20.289], [1.46, 5.59, 16.068], [1.925, 5.281, 24.563], [8.93, 2.474, 24.62], [9.017, 9.322, 20.958], [0.175, 6.575, 24.186], [4.375, 0.345, 18.215], [4.515, 6.301, 10.201], [5.319, 8.318, 16.556], [0.032, 3.532, 12.497], [10.154, 7.342, 17.794], [1.745, 0.219, 16.513], [1.206, 2.921, 15.841], [2.938, 8.374, 15.229], [9.745, 2.868, 10.907], [3.466, 6.581, 13.217], [3.21, 2.221, 14.497], [0.23, 4.487, 14.869], [7.186, 1.275, 20.19], [5.084, 2.64, 13.32], [10.456, 10.276, 18.481], [1.934, 9.151, 20.935], [5.172, 1.208, 20.603], [7.032, 5.089, 13.734], [3.976, 3.232, 18.602], [3.09, 6.568, 20.256], [7.638, 1.331, 14.721], [7.048, 9.901, 12.312]]}, "structure_after_r2SCAN": {"cell_angstrom": [10.5, 10.5, 30.0], "elements": "O Si O O O Si Si Si Si O O Si O O O O Si O O O O O O Si O Si O O O O O Si O O O O Si O O Si O O Si O Si Si O O O Si Si Si Si O Si Si O Si O O O Si Si O O O O O O O O O O Hf O O O Hf Hf Hf O O O Hf O O O O Hf Hf Hf Hf O Hf Hf O O O O O Hf Hf O O O Hf Hf Hf O O O O O O O Hf O O O O O O O Hf O O Hf Hf Hf O O Hf O O O O Hf O O O O O O Hf O O O O Ra O O O Po O Po Po Po O O O O Po O Ra Po O", "tags": "1001110111111100000110001101011101111010101110000101000111010000011100012222111221212111111121221122212122212222111211122112121221112211221122121111111111111111111111", "positions_angstrom": [[2.401, 8.781, 12.592], [4.524, 10.298, 6.043], [1.972, 4.996, 6.589], [3.192, 0.067, 9.866], [1.37, 2.205, 10.077], [5.031, 2.455, 11.658], [3.104, 3.962, 7.16], [10.094, 6.942, 12.384], [5.886, 7.363, 10.193], [1.05, 8.632, 10.317], [4.416, 5.916, 17.474], [1.09, 9.223, 11.833], [3.554, 1.706, 11.712], [8.66, 1.675, 11.957], [4.598, 0.019, 7.681], [3.506, 0.895, 5.38], [0.924, 6.164, 7.055], [7.426, 4.479, 6.436], [9.435, 8.549, 8.753], [9.922, 3.021, 18.033], [4.857, 9.046, 13.171], [1.912, 10.171, 6.985], [0.801, 6.593, 8.624], [9.848, 1.529, 6.388], [10.273, 8.581, 12.572], [7.155, 8.764, 15.761], [3.828, 8.836, 5.819], [6.467, 7.577, 11.71], [4.62, 3.964, 6.492], [4.035, 3.247, 15.946], [2.548, 5.311, 11.016], [10.511, 7.625, 9.59], [3.237, 8.404, 8.338], [6.174, 1.554, 10.829], [7.578, 10.308, 15.806], [2.606, 4.263, 13.469], [2.339, 1.13, 10.786], [7.57, 10.186, 7.637], [1.052, 6.342, 12.863], [2.565, 8.672, 6.863], [7.161, 8.291, 14.166], [9.697, 3.078, 6.794], [7.55, 0.75, 11.193], [7.073, 6.537, 9.434], [3.516, 8.209, 13.594], [2.15, 1.126, 6.263], [9.974, 0.565, 7.701], [9.91, 5.659, 6.671], [6.497, 2.114, 7.024], [3.832, 4.961, 10.098], [7.138, 0.727, 6.453], [6.397, 8.76, 12.827], [8.919, 4.444, 7.142], [8.658, 4.427, 8.761], [4.135, 9.626, 8.966], [7.295, 4.903, 9.578], [5.402, 8.855, 9.686], [2.527, 5.6, 12.61], [6.092, 4.233, 8.639], [1.247, 0.324, 11.728], [2.488, 2.455, 7.159], [8.942, 10.105, 8.519], [6.124, 3.7, 7.095], [1.508, 7.546, 6.381], [8.492, 1.073, 5.608], [7.612, 4.349, 11.039], [8.448, 0.223, 9.936], [9.825, 6.739, 10.778], [3.309, 4.565, 8.625], [6.03, 0.002, 5.507], [0.724, 1.404, 5.531], [4.71, 3.814, 10.82], [4.279, 2.976, 22.554], [6.03, 4.093, 22.836], [0.783, 5.503, 22.354], [6.023, 5.464, 24.305], [7.568, 4.993, 18.102], [7.762, 8.559, 20.134], [7.762, 5.342, 20.124], [7.782, 1.51, 23.945], [7.78, 0.253, 22.363], [9.423, 1.839, 15.821], [2.528, 0.213, 24.317], [5.423, 2.098, 17.148], [7.777, 8.227, 22.546], [5.888, 9.162, 20.747], [3.57, 8.902, 18.389], [7.996, 7.758, 16.7], [6.317, 6.488, 17.3], [4.279, 10.224, 19.896], [0.749, 3.686, 19.627], [3.936, 9.653, 16.596], [4.268, 5.504, 22.354], [4.292, 2.899, 20.305], [9.533, 4.091, 22.838], [9.526, 5.466, 24.306], [1.922, 2.858, 18.028], [6.05, 4.181, 20.702], [9.535, 0.214, 24.315], [6.03, 0.214, 24.318], [6.027, 9.344, 22.846], [8.479, 3.657, 16.85], [4.276, 0.252, 22.362], [7.725, 10.192, 18.984], [0.782, 2.976, 22.556], [4.273, 6.755, 23.939], [2.53, 4.094, 22.842], [0.842, 10.5, 20.19], [0.781, 0.254, 22.358], [0.776, 8.228, 22.549], [6.033, 2.656, 24.365], [2.522, 7.907, 24.369], [2.585, 3.95, 20.7], [8.931, 6.96, 19.851], [7.218, 2.339, 18.196], [4.281, 1.507, 23.945], [9.408, 4.23, 20.538], [6.871, 2.641, 15.794], [4.863, 0.791, 15.474], [2.532, 2.656, 24.372], [6.028, 7.904, 24.367], [10.765, 1.83, 20.168], [6.81, 5.451, 15.529], [7.775, 6.757, 23.934], [1.62, 5.367, 18.625], [7.772, 5.502, 22.35], [2.93, 4.576, 17.257], [9.528, 9.344, 22.842], [0.782, 1.505, 23.946], [8.972, 6.28, 13.31], [8.47, 3.623, 14.112], [0.734, 1.577, 17.068], [7.784, 2.977, 22.552], [9.523, 7.906, 24.366], [6.463, 7.004, 19.296], [9.735, 5.032, 16.205], [2.526, 9.344, 22.842], [4.275, 8.227, 22.555], [3.096, 1.305, 20.059], [1.857, 5.521, 15.824], [2.526, 5.464, 24.316], [9.531, 2.657, 24.372], [9.61, 9.495, 20.707], [0.776, 6.758, 23.939], [4.909, 0.427, 18.02], [4.642, 6.361, 10.112], [5.655, 8.441, 16.36], [0.157, 3.813, 12.253], [10.604, 7.36, 17.479], [2.398, 0.59, 16.14], [1.377, 2.74, 15.356], [3.143, 8.465, 15.119], [9.898, 2.955, 10.766], [3.678, 6.65, 13.121], [3.392, 1.969, 14.591], [0.56, 4.504, 14.663], [7.738, 1.426, 19.968], [5.474, 2.688, 13.18], [11.106, 10.418, 18.177], [2.517, 9.341, 20.716], [5.747, 1.378, 20.371], [7.24, 5.094, 13.558], [4.519, 3.399, 18.411], [3.628, 6.737, 20.087], [7.888, 1.484, 14.55], [7.146, 10.076, 12.238]]}, "run_times": ["melt and quench of 2 cells with the learned potential PET-MAD, 64 runs (166 atoms): 2,063 to 6,003 s each on 4 vCPUs (AMD EPYC, Intel Xeon).", "r²SCAN relaxation, 128 runs (166 atoms): 557 to 3,109 s each on 16 vCPUs (AMD EPYC, Intel Xeon).", "HSE06 single point, 4 runs (166 atoms): 847 to 1,569 s each on 16 vCPUs (AMD EPYC, Intel Xeon)."]}